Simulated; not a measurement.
{"formula": "HfTi2AgN", "space_group": "P4/mmm", "property": "optical response and colour of a metal", "method": {"name": "r²SCAN", "program": "dft", "known_error": "In our tests on 21 metals, its reflectance near 633 nm missed the measured one by 4 percentage points in the median, but by 19 to 28 in copper, TiN and AuAl₂, and in an earlier test by 38 in VN."}, "notes": ["The spectrum is that of independent particles, without local fields or spin–orbit coupling. The free electrons' damping isn't calculated, but taken as 0.1 eV. The transitions between bands are smeared by 0.1 eV, and their lifetimes, which would smooth peaks and dips, are left out.", "A reflectance is a flat surface's at normal incidence, and the colour is that of its mirror reflection in daylight. They and ε are means over polarisations. The film is free-standing and has that mean ε, and the sunlight is AM1.5G. The sphere is far smaller than the wavelength, and a value for a range is a mean over photon energy. The dip is the lowest clear local minimum from 390 to 750 nm, and its place is only rough.", "r²SCAN puts the filled d bands of Ag too high, so any transitions from them begin too low, in a true metal by some tenths of an eV. These are the figures of the magnetic order that is given, and can change much with that order. The plasma energy and colour can be far off if the moments are false.", "The lowest plasmon is taken as the first energy at which ε₁ rises through zero with an ε₂ under 2, or under 5 if that zero is sharp. The strongest peak of energy loss can lie far higher. Over 8 eV ε₁ often grazes zero, so the plasmon can be many eV wide, and another zero could have counted. Its energy hasn't been tested against measurement."], "caution": "The crystal's structure or ground state is in some doubt; see the notes after the results.", "values": {"unscreened_plasma_energy_of_free_electrons_eV": 2.67, "least_unscreened_plasma_energy_over_polarisations_eV": 2.17, "polarisation_of_plasmon_and_onset": "across c", "lowest_plasmon_eV": 13.74, "interband_onset_eV": null, "reflectance_percent": {"450 nm": 55, "550 nm": 49, "633 nm": 51, "650 nm": 52}, "permittivity_at_633_nm": {"ε1": 3.6, "ε2": 20}, "dip_in_reflectance": {"wavelength_nm": 540, "reflectance_percent": 49}, "interband_ε2": {"0.5 eV": 28, "0.75 eV": 18, "1 eV": 31, "1.25 eV": 28, "1.5 eV": 26, "2 eV": 20, "3 eV": 11, "5 eV": 8.2}, "colour_CIELAB": {"L*": 76, "a*": 2, "b*": -3, "C*": 4}, "sunlight_absorbed_by_an_opaque_piece_percent": 47, "daylight_through_a_10_nm_film_percent": 24, "width_of_hyperbolic_range_eV": 0.0, "absorption_of_a_small_sphere_in_water_um2_per_um3": {"400 to 700 nm": 15, "700 to 1350 nm": 4.5}, "mean_interband_ε2_from_800_to_2500_nm": 26}, "structure": {"cell": {"a": 4.138, "c": 4.422}, "sites": [["Hf", "1a", 0, 0, 0], ["Ti", "2e", 0, 0.5, 0.5], ["Ag", "1c", 0.5, 0.5, 0], ["N", "1b", 0, 0, 0.5]], "relaxed_in": "r²SCAN", "starting_structure": "a calculated one from the Alexandria database"}, "ground_state": {"method": "r²SCAN", "program": "dft", "energy_above_hull_meV_per_atom": 77, "magnetic_order": "antiferromagnetic"}, "notes_on_the_results": {"notes": ["The free electrons' plasma energy is 2.67 eV (2.9 across c and 2.2 along c). The plasmon is given for light polarised across c, where the crystal conducts best. That polarisation's ε₁ first rises through zero at 0.52 eV, but with an ε₂ of 29 that is too damped to count as a plasmon. The lowest zero that is sharp, or has little loss, is the plasmon at 13.74 eV.", "Up to 8 eV, the mean ε₂ of the transitions between bands has local peaks of 31 at 1.0 eV and 9.2 at 6.5 eV. For light polarised across c, the ε₂ of the transitions between bands is already over 1 at 0.3 eV, the lowest energy that is looked at, so no onset is given. A clear window, in which it stays under 1 just above the plasmon, is looked for only where the plasmon lies under 5 eV.", "The absorption of a small sphere of it in water has no strong, clear peak between 0.5 and 5 eV, but rises to 51 μm² per μm³ by 5 eV. The sphere's plasmon needs ε₁ near −3.5 and a small ε₂.", "From 3.38 eV to 3.97 eV, ε₁ is negative for one polarisation and positive for another, and that is the widest of several such stretches. But to count as hyperbolic it has to be larger in size than ε₂ in both, and no such range is 0.05 eV wide. Within that stretch it comes nearest at 3.52 eV, where ε is −0.45 + 9.7i across c and 1.6 + 7.6i along c.", "The remaining notes are on the crystal's structure and ground state.", "DFT often gives a metal weak moments that the real one lacks, so this one's may not be real."]}, "run_times": {"this_property": ["r²SCAN single point with independent-particle optics (10 atoms, 576 k-points, 153 bands, k·p interpolation between the k-points, spin-polarised): 2.0 min on 4 vCPUs (AMD EPYC)."]}}